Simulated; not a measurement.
{"formula": "Ti3TaMn2", "space_group": "P4/mmm", "property": "electric field gradients and quadrupole couplings", "method": {"name": "r²SCAN", "program": "dft", "known_error": "In our tests on 74 crystals, none a known magnet or with a U, 83 quadrupole couplings lay typically 10% from the measured ones, but small ones can be far off, and in four salts with nearly degenerate d orbitals Fe's Mössbauer splittings were mostly 1.6 to 3 times too large."}, "notes": ["The gradients are for atoms at rest. Vzz is the tensor's principal value of largest size. A coupling is the size of eQVzz/h, for the isotope's tabulated quadrupole moment Q (Stone, IAEA, INDC(NDS)-0833, 2021). A site's number counts its element's sites in the structure's order.", "Spin–orbit coupling is left out, which can move the gradients at and beside Ta. In our tests it moved some heavy elements' by next to nothing, and Bi's in Bi₂Se₃ by over half.", "The gradients are those of the magnetic state, whose order, uneven filling of the orbitals or slight distortion can give a site a gradient or an asymmetry that the structure's symmetry forbids. Where it makes a site's atoms differ, the largest is given. An NQR line leaves out the hyperfine field of that order, which would split it.", "The remaining notes are on the crystal's structure and ground state.", "r²SCAN can give a metal moments that are too large, or that the real one lacks, and can choose the wrong order."], "caution": "Some of these results are doubtful; see the notes after them.", "values": {"sites": {"Ti1": {"Vzz_1e21_V_per_m2": -0.44, "asymmetry": 0.0, "isotope": "49Ti", "quadrupole_coupling_size_MHz": 2.62, "highest_NQR_line_MHz": 0.562}, "Ti2": {"Vzz_1e21_V_per_m2": 0.4, "asymmetry": 0.0, "isotope": "49Ti", "quadrupole_coupling_size_MHz": 2.42, "highest_NQR_line_MHz": 0.518}, "Ta": {"Vzz_1e21_V_per_m2": 0.26, "asymmetry": 0.0, "isotope": "181Ta", "quadrupole_coupling_size_MHz": 20.1, "highest_NQR_line_MHz": 4.3}, "Mn": {"Vzz_1e21_V_per_m2": 1.38, "asymmetry": 0.0, "Vzz_axis": "along c", "isotope": "55Mn", "quadrupole_coupling_size_MHz": 11.0, "highest_NQR_line_MHz": 3.3}}}, "structure": {"cell": {"a": 2.999, "c": 9.843}, "sites": [["Ti", "1a", 0, 0, 0], ["Ti", "2g", 0, 0, 0.2982], ["Ta", "1d", 0.5, 0.5, 0.5], ["Mn", "2h", 0.5, 0.5, 0.154]], "relaxed_in": "r²SCAN", "starting_structure": "a calculated one from the Alexandria database"}, "ground_state": {"method": "r²SCAN", "program": "dft", "energy_above_hull_meV_per_atom": 50, "magnetic_order": "ferrimagnetic", "kind_of_order_is_decided_in_this_method": false}, "notes_on_the_results": {"notes": ["By Löwdin's projections, Mn's d orbitals hold 6.00 electrons, and dxy + dx²−y² − (dxz + dyz)/2 − dz² is +0.01, with z along the axis of Vzz. These counts move charge from anions to cations, so they compare only between sites with like neighbours, and to about 0.03 electron. A positive imbalance makes Vzz more positive, but uneven p orbitals, which aren't counted, often outweigh it.", "At Ti1, Ti2 and Ta, a coarser mesh of k-points may change the gradient by up to a quarter, or by 0.04 × 10²¹ V/m² where it is small.", "The remaining notes are on the crystal's structure and ground state.", "The magnetic order is undecided, since the lowest states are too close to rank with confidence."]}, "run_times": {"this_property": ["r²SCAN single point with electric field gradients, 2 runs (6 atoms, spin-polarised): 33 s (2,048 k-points) and 85 s (4,332 k-points) on 16 vCPUs (AMD EPYC).", "r²SCAN single point (6 atoms, 1,152 k-points, spin-polarised): 85 s on 4 vCPUs (AMD EPYC).", "Together these used 37 vCPU-minutes."]}}